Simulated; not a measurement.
{"formula": "AgCuInGaTe4", "space_group": "I-4", "property": "infrared spectrum", "method": {"name": "r²SCAN+rVV10, from the harmonic vibrations at Γ and the Born charges, with the response to a field in r²SCAN", "program": "dft", "known_error": "In our tests of r²SCAN on 200 measured infrared and Raman lines of 41 crystals, half of the frequencies were within 1.6% and nine in ten within 7%, soft ones worst, but no intensity was compared with a measurement."}, "notes": ["By symmetry, the optical modes are 3A, seen in Raman spectra alone; and 6B + 6E, seen in both Raman and infrared spectra.", "The lines are at their harmonic, transverse frequencies. Stability away from Γ wasn't calculated. Intensities are areas, averaged over directions and for a mole of the formula as it's written. A relative one has the largest as 100, and is null where symmetry forbids the line. Brackets give the direction of the field that is absorbed. Only the main shares of the kinetic energy are given. A line with no motion named may still stretch bonds.", "The values leave out spin–orbit coupling.", "The remaining notes are on the crystal's structure and ground state.", "r²SCAN+rVV10 puts Cu's and Ag's filled d levels too high, so such a compound's gap is typically 0.6 to 1.1 eV too narrow, and can close.", "With spin–orbit coupling a gap in r²SCAN+rVV10 is usually too narrow, so it needn't be nearer the real one than the gap without."], "caution": "Some of these results are doubtful; see the notes after them.", "values": {"infrared_active_lines": 12, "strongest_line_cm-1": null}, "structure": {"cell": {"a": 6.258, "c": 12.247}, "sites": [["Ag", "2a", 0, 0, 0], ["Cu", "2c", 0, 0.5, 0.25], ["In", "2d", 0, 0.5, 0.75], ["Ga", "2b", 0, 0, 0.5], ["Te", "8g", 0.224, 0.2581, 0.3744]], "relaxed_in": "r²SCAN+rVV10", "starting_structure": "a calculated one from the Materials Project"}, "ground_state": {"method": "r²SCAN+rVV10", "program": "dft", "energy_above_hull_meV_per_atom": 5, "magnetic_order": "none"}, "notes_on_the_results": {"notes": ["The response to a field didn't converge with the k-points. The DFT code puts the error of ε∞ at 1.5. So the spectrum's numbers are only as calculated, and none but the number of lines counts as a value.", "The second strongest line, at 170 cm⁻¹, is 97% as strong as the strongest, so a small error could make them change places.", "The Born charges, as means over directions and each element's atoms, are 1.07 for Ag, 0.87 for Cu, 2.81 for In, 2.55 for Ga and −1.82 for Te.", "The highest longitudinal wave lies at 211 cm⁻¹."]}, "run_times": {"this_property": ["r²SCAN+rVV10 finite-difference Γ-point phonons with their ground state (8 atoms, 144 k-points): 7.2 min on 16 vCPUs (AMD EPYC).", "r²SCAN DFPT permittivity and Born charges with their ground state (8 atoms, 144 k-points, 8×8×8 k-mesh for the field's response in a reduced basis): 4.8 min on 16 vCPUs (AMD EPYC).", "r²SCAN DFPT permittivity and Born charges with their ground state (8 atoms, 800 k-points, 2,560-point k-mesh for the field's response in a reduced basis): 23 min on 32 vCPUs (AMD EPYC).", "Together these used 16 vCPU-hours."]}}